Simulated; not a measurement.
{"formula": "Ag8P", "space_group": "I4/mmm", "property": "plasma frequency and Fermi velocity", "method": {"name": "r²SCAN", "program": "The DFT code and BoltzTraP2 26.3.1", "known_error": "In our tests on 28 metals, its plasma frequencies missed the measured ones by 13% in the median and were mostly too high, most of all in the magnets Fe and FeSn, at 1.7 and 2.6 times the measured."}, "notes": ["BoltzTraP2 interpolated the bands from 150 irreducible k-points. The sums over the Fermi surface are at 300 K, without spin–orbit coupling. The plasma frequency is Drude's, unscreened. All electrons are taken to have one mean free path λ, which isn't calculated. Correlations that make electrons heavier are left out."], "structure": {"cell": {"a": 8.674, "c": 4.092}, "sites": [["Ag", "8h", 0.3345, 0.3345, 0], ["Ag", "8i", 0.3322, 0, 0], ["P", "2a", 0, 0, 0]], "relaxed_in": "r²SCAN", "starting_structure": "a calculated one from the Alexandria database"}, "values": {"plasma_frequency_eV": 4.76, "rms_fermi_velocity_1e5_m_per_s": 7.53, "resistivity_times_mean_free_path_1e-16_ohm_m2": 17.1, "lowest_plasma_frequency_eV": 4.74, "highest_plasma_frequency_eV": 4.81, "resistivity_times_mean_free_path_along_best_axis_1e-16_ohm_m2": 16.4, "resistivity_times_mean_free_path_along_worst_axis_1e-16_ohm_m2": 17.4}, "ground_state": {"method": "r²SCAN", "program": "dft", "energy_above_hull_meV_per_atom": 95, "magnetic_order": "none"}, "notes_on_the_results": {"notes": ["The plasma frequency is 4.74 eV in the ab plane and 4.81 along c, with a root mean square of 4.76. On their own k-mesh, these sums have 0.26 states per eV and atom at the Fermi level.", "The resistivity times λ is 17.4 × 10⁻¹⁶ Ω m² in the ab plane and 16.4 along c, with a harmonic mean of 17.1."]}, "run_times": {"this_property": ["r²SCAN single point with band energies (9 atoms, 320 k-points, bands at 78 k-points): 23 s on 4 vCPUs (Intel Xeon).", "r²SCAN single point with band energies, 2 runs (9 atoms, 320 k-points): 10 s (bands at 150 k-points) and 13 s (bands at 320 k-points) on 16 vCPUs.", "BoltzTraP2, band interpolation and Boltzmann transport, 2 runs (9 atoms, 4 bands): 7 s (78 irreducible k-points) and 7 s (150 irreducible k-points) on 4 vCPUs (AMD EPYC).", "Together these used 8.6 vCPU-minutes."]}}